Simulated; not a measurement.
{"formula": "Ca2Ag7Al12", "space_group": "P-6", "property": "optical response and colour of a metal", "method": {"name": "r²SCAN", "program": "dft", "known_error": "In our tests on 21 metals, its reflectance near 633 nm missed the measured one by 4 percentage points in the median, but by 19 to 28 in copper, TiN and AuAl₂, and in an earlier test by 38 in VN."}, "notes": ["The spectrum is that of independent particles, without local fields or spin–orbit coupling. The free electrons' damping isn't calculated, but taken as 0.1 eV. The transitions between bands are smeared by 0.1 eV, and their lifetimes, which would smooth peaks and dips, are left out.", "A reflectance is a flat surface's at normal incidence, and the colour is that of its mirror reflection in daylight. They and ε are means over polarisations. The film is free-standing and has that mean ε, and the sunlight is AM1.5G. The sphere is far smaller than the wavelength, and a value for a range is a mean over photon energy. The dip is the lowest clear local minimum from 390 to 750 nm, and its place is only rough.", "r²SCAN puts the filled d bands of Ag too high, so any transitions from them begin too low, in a true metal by some tenths of an eV.", "The lowest plasmon is taken as the first energy at which ε₁ rises through zero with an ε₂ under 2, or under 5 if that zero is sharp. The strongest peak of energy loss can lie far higher. Over 8 eV ε₁ often grazes zero, so the plasmon can be many eV wide, and another zero could have counted. Its energy hasn't been tested against measurement."], "structure": {"cell": {"a": 10.373, "c": 4.169}, "sites": [["Ca", "1a", 0, 0, 0], ["Ca", "1d", "1/3", "2/3", 0.5], ["Ag", "1e", "2/3", "1/3", 0], ["Ag", "3j", 0.0558, 0.4625, 0], ["Ag", "3k", 0.2435, 0.2177, 0.5], ["Al", "3j", 0.1219, 0.7417, 0], ["Al", "3j", 0.3758, 0.1845, 0], ["Al", "3k", 0.0355, 0.2883, 0.5], ["Al", "3k", 0.5408, 0.4176, 0.5]], "relaxed_in": "r²SCAN", "starting_structure": "a calculated one from the Alexandria database"}, "values": {"unscreened_plasma_energy_of_free_electrons_eV": 3.98, "least_unscreened_plasma_energy_over_polarisations_eV": 3.37, "polarisation_of_plasmon_and_onset": "along c", "lowest_plasmon_eV": 13.25, "interband_onset_eV": null, "reflectance_percent": {"450 nm": 70, "550 nm": 68, "633 nm": 65, "650 nm": 65}, "permittivity_at_633_nm": {"ε1": -8.3, "ε2": 28}, "dip_in_reflectance": {"wavelength_nm": 700, "reflectance_percent": 64}, "interband_ε2": {"0.5 eV": 116, "0.75 eV": 91, "1 eV": 55, "1.25 eV": 41, "1.5 eV": 31, "2 eV": 28, "3 eV": 14, "5 eV": 3.2}, "plasmonic_quality_−ε1/ε2_at_633_nm": 0.3, "colour_CIELAB": {"L*": 86, "a*": -1, "b*": -2, "C*": 2}, "sunlight_absorbed_by_an_opaque_piece_percent": 29, "daylight_through_a_10_nm_film_percent": 15, "width_of_hyperbolic_range_eV": 0.0, "absorption_of_a_small_sphere_in_water_um2_per_um3": {"400 to 700 nm": 11, "700 to 1350 nm": 3.7}, "mean_interband_ε2_from_800_to_2500_nm": 63}, "ground_state": {"method": "r²SCAN", "program": "dft", "energy_above_hull_meV_per_atom": 64, "magnetic_order": "none"}, "notes_on_the_results": {"notes": ["The free electrons' plasma energy is 3.98 eV (3.4 across c and 5.0 along c). The plasmon is given for light polarised along c, where the crystal conducts best. That polarisation's ε₁ first rises through zero at 1.78 eV, but with an ε₂ of 20 that is too damped to count as a plasmon. The lowest zero that is sharp, or has little loss, is the plasmon at 13.25 eV.", "For light polarised along c, the ε₂ of the transitions between bands is already over 1 at 0.3 eV, the lowest energy that is looked at, so no onset is given. A clear window, in which it stays under 1 just above the plasmon, is looked for only where the plasmon lies under 5 eV.", "At 633 nm, by axis, ε is −13 + 28i across c and 0.96 + 28i along c. Depending on the polarisation, it reflects 68% across c and 58% along c, a contrast of 10 points.", "The absorption of a small sphere of it in water has no strong, clear peak between 0.5 and 5 eV, but rises to 148 μm² per μm³ by 5 eV. The sphere's plasmon needs ε₁ near −3.5 and a small ε₂.", "From 1.78 eV to 1.99 eV, ε₁ is negative for one polarisation and positive for another. But to count as hyperbolic it has to be larger in size than ε₂ in both, and no such range is 0.05 eV wide. Within that stretch it comes nearest at 1.88 eV, where ε is −13 + 29i across c and 2.0 + 25i along c."]}, "run_times": {"this_property": ["r²SCAN single point with independent-particle optics (21 atoms, 275 k-points, 221 bands, k·p interpolation between the k-points): 44 s on 16 vCPUs (AMD EPYC)."]}}